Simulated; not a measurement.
{"conductor": "Al3Sc (L12)", "boundary": "Σ5 (210)[001] symmetric tilt boundary", "disorientation_deg": 36.9, "guest": "O as an interstitial", "series": ["The resistance that guests add to the Σ5 (210)[001] symmetric tilt boundary of Al3Sc (L12)", "The resistance that O adds to conductors' grain boundaries"], "method": "Landauer transmission at zero bias between two semi-infinite perfect crystals, from plane-wave PAW DFT in our DFT code, in r²SCAN, PBEsol and LAK (the meta-GGA of Lebeda, Aschebrock and Kümmel), all on one structure. The junction's potential comes from a slab of 107 atoms, with about 15 Å or more of each crystal, k-points that span 38 Å or more, a Gaussian smearing of 0.1 eV and no search for lower electronic states. Each crystal's potential comes from a bulk run of its own. The plane waves fade out smoothly around 540 eV in r²SCAN, 510 eV in PBEsol and 570 eV in LAK. The conductance per area, G, is averaged over the electrons' energies at 300 K, with the atoms at rest, and is summed over 925 inequivalent k-points in r²SCAN, which the program refined. With G₁ and G₂ the perfect crystals' ballistic conductances, the specific resistance is 1/G − (1/G₁ + 1/G₂)/2, a formula that takes the arriving electrons' directions to be randomised. 1 fΩ m² is 10⁻¹⁵ Ω m². Those sizes and methods are of the cell with 2.68 guests per nm². The clean boundary has the same cutoffs, in its own repeat.", "structure_found_by": "The clean boundary is flat, ordered and at 0 K. 1,721 trials on interatomic potentials, ranked by the learned potential PET-MAD, proposed its forms, at the crystal's own composition. r²SCAN relaxed the best in a periodic bicrystal, whose boundaries are about 13 Å apart, and this is the lowest that ended soundly, or the simplest that ties with it. It was then set between two perfect crystals at r²SCAN's lattice, which were held at the offset of that bicrystal's grains, and r²SCAN relaxed the 20 Å between them again, in a slab with about 7 Å or more of each. At 0.89 guests per nm², a learned potential proposed the guest's sites, r²SCAN relaxed 7 of them, and the lowest sound one was taken. Each denser cell starts from that site in a smaller repeat, with no new search, so it needn't be the lowest form at its coverage, and whether it would form wasn't calculated. Every cell was relaxed as a bicrystal with guests at one of its two boundaries, whose grains could part and slide, and then between perfect crystals as the clean one was. The guests are an ordered array, and not a random one. The dilute guest had no moment over 0.1 μB, so no cell has spin.", "tests": "On 15 ordered grain boundaries in 11 conductors, 25 Å of each crystal in the slab changed the resistance by at most 0.5%. Relaxing a region about 10 Å thicker around each of those boundaries changed its resistance by at most 2%. As a second code, SIESTA with TBtrans repeated 200 of our smaller ordered boundaries in PBEsol, on the same structures and by the same formula. Of those, 95 had a guest, and 183 were drawn at random. It gave no result on 2 more. Our DFT code's whole resistance differed from SIESTA's by a median 1.3%, and by at most 20%. In seven null tests, in which the guest was the host's own atom in a shaken supercell, the resistance came within 1.5% of the clean boundary's, and our margin for a real change is twice that. Without the refined run, what the guests add in the main method moved by a median 0.2% of the clean boundary's resistance, and by at most 3%, in 51 cells of 19 cases. A null test at copper's coherent twin was then 3.6% off, so without that run the margin is 7% at a boundary that reflects under a tenth.", "lab_check": "We found no usable measurement of what a known amount of an impurity adds to a boundary's resistance. On elemental metals' clean boundaries this method missed its lab check, as in earlier studies, since real polycrystals resisted up to several times as much.", "the_dilute_site": {"about": "In r²SCAN, PBEsol and RPBE, on r²SCAN's structures, scaled to each method's lattice, at a fixed length and at 0 K. A negative energy favours the boundary over the guest's lowest such site in the bulk. In 20 tests, twice the area moved such an energy by about 0.04 eV on average (3 to 6% of the mean size), and by 0.2 eV at most. The lab check above isn't of these energies.", "sort": "an added atom", "distance_from_the_boundary's_plane_A": 1.34, "segregation_energy_eV": {"r²SCAN": -0.72, "PBEsol": -0.69, "RPBE": -0.65}}, "by_coverage": [{"guests_per_nm2": 0.89, "guests'_spacing_along_their_rows_and_between_those_A": [9.1, 12.3], "doubts": ["Some of these results are doubtful; see the notes after them."], "results": {"r²SCAN": {"specific_resistance_fOhm_m2": 1.79, "conductance_per_fOhm_m2": 0.2839, "perfect_crystal's_ballistic_conductance_per_fOhm_m2": 0.576, "percent_of_channels_reflected": 50.7, "program's_estimate_of_the_k_sum's_error_in_the_conductance_percent": 1.0}, "PBEsol": {"specific_resistance_fOhm_m2": 1.72, "conductance_per_fOhm_m2": 0.2903, "perfect_crystal's_ballistic_conductance_per_fOhm_m2": 0.579, "percent_of_channels_reflected": 49.8, "program's_estimate_of_the_k_sum's_error_in_the_conductance_percent": 0.9}, "LAK": {"specific_resistance_fOhm_m2": 1.82, "conductance_per_fOhm_m2": 0.2806, "perfect_crystal's_ballistic_conductance_per_fOhm_m2": 0.574, "percent_of_channels_reflected": 51.2, "program's_estimate_of_the_k_sum's_error_in_the_conductance_percent": 0.8}}, "clean_boundary's_specific_resistance_fOhm_m2": {"r²SCAN": 1.54, "PBEsol": 1.48, "LAK": 1.56}, "added_resistance_fOhm_m2": {"r²SCAN": 0.25, "PBEsol": 0.24, "LAK": 0.26}, "added_as_percent_of_the_clean": {"r²SCAN": 16, "PBEsol": 16, "LAK": 17}, "agreement": "All 3 methods with a value have it raise the resistance, by 16% to 17%.", "in_r²SCAN": {"guest's_neighbours_within_1.25_times_its_shortest_bonds_A": {"Al": [1.83, 1.84, 1.9], "Sc": [2.2]}, "widening_over_the_clean_boundary_A": 0.05, "grains'_slide_from_the_start_A": 0.03, "largest_change_in_a_distance_under_3.5_A_from_the_start_A": 0.01, "guest's_Bader_charge_e": "left out, as the program doubted its basins"}, "notes_on_the_results": {"doubts": ["In r²SCAN and PBEsol and LAK this cell or the clean one lacks the second, refined self-consistent run, so their difference is less sure."]}}, {"guests_per_nm2": 2.68, "guests'_spacing_along_their_rows_and_between_those_A": [4.1, 9.1], "doubts": ["Some of these results are doubtful; see the notes after them."], "results": {"r²SCAN": {"specific_resistance_fOhm_m2": 2.13, "conductance_per_fOhm_m2": 0.2587, "perfect_crystal's_ballistic_conductance_per_fOhm_m2": 0.576, "percent_of_channels_reflected": 55.1, "program's_estimate_of_the_k_sum's_error_in_the_conductance_percent": 0.7}, "PBEsol": {"specific_resistance_fOhm_m2": 2.04, "conductance_per_fOhm_m2": 0.2652, "perfect_crystal's_ballistic_conductance_per_fOhm_m2": 0.579, "percent_of_channels_reflected": 54.2, "program's_estimate_of_the_k_sum's_error_in_the_conductance_percent": 0.7}, "LAK": {"specific_resistance_fOhm_m2": 2.18, "conductance_per_fOhm_m2": 0.2548, "perfect_crystal's_ballistic_conductance_per_fOhm_m2": 0.574, "percent_of_channels_reflected": 55.6, "program's_estimate_of_the_k_sum's_error_in_the_conductance_percent": 0.7}}, "clean_boundary's_specific_resistance_fOhm_m2": {"r²SCAN": 1.54, "PBEsol": 1.48, "LAK": 1.56}, "added_resistance_fOhm_m2": {"r²SCAN": 0.59, "PBEsol": 0.56, "LAK": 0.62}, "added_as_percent_of_the_clean": {"r²SCAN": 39, "PBEsol": 38, "LAK": 40}, "agreement": "All 3 methods with a value have it raise the resistance, by 38% to 40%.", "in_r²SCAN": {"guest's_neighbours_within_1.25_times_its_shortest_bonds_A": {"Al": [1.84, 1.84, 1.88], "Sc": [2.18]}, "widening_over_the_clean_boundary_A": 0.16, "grains'_slide_from_the_start_A": 0.18, "largest_change_in_a_distance_under_3.5_A_from_the_start_A": 0.26, "guest's_Bader_charge_e": "left out, as the program doubted its basins"}, "notes_on_the_results": {"doubts": ["In r²SCAN and PBEsol and LAK this cell or the clean one lacks the second, refined self-consistent run, so their difference is less sure."]}}], "the_boundary": {"about": "In r²SCAN, for the clean boundary in the periodic bicrystal. A bond joins unlike atoms within 3.61 Å. An atom is disturbed if its neighbours lie, as a root mean square, over a tenth of the shortest bond from their places in either grain.", "lattice_constants_A": [4.087, 4.087, 4.087], "energy_J_m2": 0.9, "excess_volume_A3_per_A2": 0.41, "repeat's_area_A2": 37.3, "the_boundary's_plane_is": "a glide plane", "disturbed_atoms_per_nm2": 26.8, "net_bonds_missing_per_nm2": 0.0, "shortest_distances_A": {"bicrystal": {"Al–Al": 2.56, "Al–Sc": 2.85, "Sc–Sc": 4.0}, "bulk": {"Al–Al": 2.89, "Al–Sc": 2.89, "Sc–Sc": 4.09}}}, "structure_at_2.68_guests_per_nm2": {"guest's_place_among_the_atoms_between_counted_from_0": 24, "repeat_in_the_plane_A": [[4.0866, 0.0, 0.0], [0.0, 9.1379, 0.0]], "lower_crystal": {"fills_the_heights_below_A": 3.409, "vectors_A": [[4.0866, 0.0, 0.0], [0.0, 9.1379, 0.0], [0.0, -3.6552, 1.8276]], "atoms_A": [["Sc", -0.005, 1.375, 4.78], ["Al", 2.038, -0.452, 5.694], ["Al", 2.038, 2.289, 6.607], ["Al", -0.005, 0.462, 7.521]]}, "atoms_between_A": [["Al", 4.081, 7.769, 3.869], ["Al", 2.038, 3.205, 3.881], ["Al", 2.037, 5.94, 4.786], ["Sc", 4.081, 1.377, 4.788], ["Al", 4.08, 4.12, 5.707], ["Al", 2.038, 8.684, 5.689], ["Al", 2.037, 2.304, 6.61], ["Sc", 4.08, 6.852, 6.615], ["Al", -0.004, 0.462, 7.538], ["Al", 2.034, 5.035, 7.55], ["Al", 2.036, 7.785, 8.422], ["Sc", 4.08, 3.205, 8.453], ["Al", 2.042, 1.387, 9.333], ["Al", 4.074, 5.927, 9.379], ["Sc", 0.002, 8.696, 10.296], ["Al", 2.03, 4.134, 10.34], ["Al", 2.022, 6.777, 10.955], ["Al", 4.073, 2.368, 11.265], ["Al", 2.058, 0.669, 11.939], ["Sc", 4.042, 5.229, 12.352], ["Al", 2.011, 3.12, 13.005], ["Al", 2.05, 7.669, 13.352], ["Sc", 4.079, 0.997, 14.005], ["Al", 1.96, 5.184, 14.533], ["O", 0.942, 8.299, 14.686], ["Al", 3.929, 6.933, 15.254], ["Al", 1.975, 2.394, 15.548], ["Al", 1.917, 8.831, 16.207], ["Sc", 3.987, 4.243, 16.313], ["Al", 3.991, 1.442, 17.118], ["Al", 1.913, 6.08, 17.199], ["Sc", 3.94, 7.865, 18.134], ["Al", 1.922, 3.332, 18.137], ["Al", 1.91, 0.568, 19.012], ["Al", 3.961, 5.138, 19.036], ["Sc", 3.96, 2.388, 19.926], ["Al", 1.91, 6.974, 19.951], ["Al", 3.951, 8.798, 20.853], ["Al", 1.911, 4.221, 20.869], ["Al", 1.911, 1.481, 21.768], ["Sc", 3.953, 6.058, 21.777], ["Al", 3.955, 3.306, 22.685], ["Al", 1.909, 7.883, 22.683]], "upper_crystal": {"fills_the_heights_above_A": 23.151, "vectors_A": [[-4.0866, 0.0, 0.0], [0.0, -9.1379, 0.0], [0.0, 3.6552, 1.8276]], "atoms_A": [["Sc", 3.953, 7.879, 18.125], ["Al", 1.909, 9.707, 19.038], ["Al", 1.909, 6.966, 19.952], ["Al", 3.953, 8.793, 20.866]]}}, "run_times": ["r²SCAN relaxation between two leads, in our DFT code, 3 runs (74 to 223 atoms): 8 to 16 s each on one H200.", "r²SCAN relaxation of a bicrystal and its third vector, in our DFT code, 2 runs (168 to 169 atoms): 8 to 11 s each on one H200.", "r²SCAN transmission in our DFT code (319 atoms): 445 s on one H100.", "PBEsol transmission in our DFT code (319 atoms): 386 s on one H100.", "LAK transmission in our DFT code (319 atoms): 534 s on one H100.", "r²SCAN transmission in our DFT code, 2 runs (106 to 107 atoms): 2,218 to 3,945 s each on 32 vCPUs (Intel Xeon).", "PBEsol transmission in our DFT code, 2 runs (106 to 107 atoms): 633 to 739 s each on 32 vCPUs (AMD EPYC, Intel Xeon).", "LAK transmission in our DFT code, 2 runs (106 to 107 atoms): 768 to 2,561 s each on 32 vCPUs (AMD EPYC, Intel Xeon).", "r²SCAN relaxation of a bicrystal and its third vector, in our DFT code, 2 runs (56 to 57 atoms): 18 to 49 s each on 16 vCPUs (AMD EPYC)."]}